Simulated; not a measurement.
{"formula": "Cu5ZnO8", "space_group": "F-43m", "property": "electric field gradients and quadrupole couplings", "method": {"name": "r²SCAN", "program": "dft", "known_error": "In our tests on 74 crystals, none a known magnet or with a U, 83 quadrupole couplings lay typically 10% from the measured ones, but small ones can be far off, and in four salts with nearly degenerate d orbitals Fe's Mössbauer splittings were mostly 1.6 to 3 times too large."}, "notes": ["The gradients are for atoms at rest. Vzz is the tensor's principal value of largest size. A coupling is the size of eQVzz/h, for the isotope's tabulated quadrupole moment Q (Stone, IAEA, INDC(NDS)-0833, 2021). A site's number counts its element's sites in the structure's order.", "The gradients are those of the magnetic state, whose order, uneven filling of the orbitals or slight distortion can give a site a gradient or an asymmetry that the structure's symmetry forbids. Where it makes a site's atoms differ, the largest is given. An NQR line leaves out the hyperfine field of that order, which would split it.", "The remaining notes are on the crystal's structure and ground state.", "r²SCAN can choose the wrong magnetic order, or give one to a crystal that really has none."], "caution": "The crystal's structure or ground state is in some doubt; see the notes after the results.", "structure": {"cell": {"a": 8.244}, "sites": [["Cu", "4a", 0, 0, 0], ["Cu", "16e", 0.6246, 0.6246, 0.6246], ["Zn", "4c", 0.25, 0.25, 0.25], ["O", "16e", 0.3858, 0.3858, 0.3858], ["O", "16e", 0.8652, 0.8652, 0.8652]], "relaxed_in": "r²SCAN", "starting_structure": "a calculated one from the Alexandria database"}, "values": {"sites": {"Cu1": {"Vzz_1e21_V_per_m2": -14.0, "asymmetry": 0.0, "Vzz_axis": "along ⟨100⟩", "isotope": "63Cu", "quadrupole_coupling_size_MHz": 74.4, "highest_NQR_line_MHz": 37.2}, "Cu2": {"Vzz_1e21_V_per_m2": 1.03, "asymmetry": 0.31, "Vzz_axis": "at 22° to its shortest bond (to O)", "isotope": "63Cu", "quadrupole_coupling_size_MHz": 5.45, "highest_NQR_line_MHz": 2.77}, "Zn": {"Vzz_1e21_V_per_m2": 1.24, "asymmetry": 0.0, "isotope": "67Zn", "quadrupole_coupling_size_MHz": 3.67, "highest_NQR_line_MHz": 1.1}, "O1": {"Vzz_1e21_V_per_m2": 1.39, "asymmetry": 0.69, "isotope": "17O", "quadrupole_coupling_size_MHz": 0.862, "highest_NQR_line_MHz": 0.24}, "O2": {"Vzz_1e21_V_per_m2": 2.43, "asymmetry": 0.51, "isotope": "17O", "quadrupole_coupling_size_MHz": 1.5, "highest_NQR_line_MHz": 0.43}}}, "ground_state": {"method": "r²SCAN", "program": "dft", "energy_above_hull_meV_per_atom": 21, "magnetic_order": "antiferromagnetic"}, "notes_on_the_results": {"notes": ["By Löwdin's projections, Cu1's d orbitals hold 9.25 electrons, and dxy + dx²−y² − (dxz + dyz)/2 − dz² is −0.39, with z along the axis of Vzz; Cu2's d orbitals hold 9.04 electrons, and dxy + dx²−y² − (dxz + dyz)/2 − dz² is +0.02, with z along the axis of Vzz. These counts move charge from anions to cations, so they compare only between sites with like neighbours, and to about 0.03 electron. A positive imbalance makes Vzz more positive, but uneven p orbitals, which aren't counted, often outweigh it.", "The structure's symmetry would allow no gradient at Cu1, but the magnetic order, or a distortion too slight to be shown, breaks that symmetry.", "The remaining notes are on the crystal's structure and ground state.", "In its magnetic order, a distortion strains the crystal by up to 2.3% and shifts atoms by up to 0.04 Å, which is averaged out in the structure that is given.", "Without a U, the gap in r²SCAN of a compound with moments on an open d shell can be several times too narrow."]}, "run_times": {"this_property": ["r²SCAN single point with electric field gradients (28 atoms, 150 k-points, spin-polarised): 54 s on 16 vCPUs (AMD EPYC).", "r²SCAN single point (28 atoms, 150 k-points, spin-polarised): 68 s on 16 vCPUs (AMD EPYC).", "Together these used 33 vCPU-minutes."]}}